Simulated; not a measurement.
{"property": "adsorption energy", "adsorbate": "PhSH", "adsorbate_name": "benzenethiol", "adsorbate_formula": "C6H6S", "surface": "bare α-MoO₃(010)", "series": ["Adsorption of H2S and the thiols, RSH, on bare α-MoO₃(010), changing the group R", "Adsorption of substituted benzenes on bare α-MoO₃(010), changing the substituent", "Adsorption of PhSH on bare oxides, changing the oxide"], "definition": "The energy of the slab with one adsorbate, less those of the relaxed clean slab and the free adsorbate, so that a negative one means binding. It has no zero-point, thermal or spin–orbit term.", "method": "Plane-wave PAW DFT, with a dipole correction and Gaussian smearing of 0.01 eV, extrapolated to none. r²SCAN+rVV10 relaxed the slabs at a cutoff of 570 eV with a shifted 2×2 mesh. rev-vdW-DF2, RPBE-D3 and HSE06-D3 are self-consistent single points on those structures, at 510 eV. D3 is the dftd3 library's, with zero damping for RPBE and Becke–Johnson damping for HSE06. The free adsorbate is in a box, at Γ, relaxed from a conformer that the learned potential OrbMol chose. The DFT code's cutoffs are the middle of a smooth edge, and its single points have its search for lower electronic states. The slab's runs have no spin, and that with the adsorbate was tested for a magnetic state. This state may have a partly filled band, so it and the clean slab also had single points with a shifted 4×4 mesh. Those move its energy in r²SCAN+rVV10 only by 0.02 eV (3% of the first value), and the first mesh's values are kept.", "slab": "The slab was cut from the bulk crystal, with one double layer of octahedra, of which the lower Mo and two in three of their O are held. Its cell has 54 O and 18 Mo, and one adsorbate on one side, which is 0.77 per nm².", "search": "The learned potential PET-MAD with D3 and another learned potential proposed poses from 240 starts and 64 further moves. DFT took a few steps in 10 trials, and went on to relax 4. The search was for the whole molecule, and didn't look for its reactions, whose products may lie much lower. Starts were put in contact, so a barrier may lie between the gas and a structure here.", "known_errors": "Against 25 measured energies of small molecules on bare MgO, TiO₂ and ZnO, r²SCAN+rVV10 passed our check. It missed them by 0.12 eV on average (20% of their mean), always binding too strongly, and changes between like cases by 0.08 eV (23%). The other methods' errors in the energies were 9% in rev-vdW-DF2, 17% in RPBE-D3, 24% in HSE06-D3 and 19% in ωB97M-V. None of those adsorbates had S, so this case counts as unchecked. In 76 adsorptions of molecules on silicon and, less often, its oxide and nitride, mostly weak ones, the mean differences from our values corrected to CCSD(T) were 8% (0.05 eV) for r²SCAN+rVV10, 10% for rev-vdW-DF2, 12% for ωB97M-V, 15% for RPBE-D3 and 17% for HSE06-D3. In 70 random cases, two searches that were at least as thorough as this one differed by over 0.05 eV in five (by up to 1.2 eV, or about 50%), and in a sixth only one of them found a minimum with the molecule whole. So a lower structure is missed in a few per cent or more. In 25 cases, 1.3 to 2 times the area moved the energy by 0.02 eV on average (1%), and 0.19 at most. In 27 cases on nine crystalline faces, a slab half as thick again moved it by 0.01 eV on average (1%) and 0.08 at most, but on rutile TiO₂(110) the thickness moved it by up to 0.3 eV (12%).", "notes": ["The face's indices are those of the setting Pbnm. The slab is one sheet, which is too thin for a step that removes Mo."], "doubts": ["Some of these results are doubtful; see the notes after them."], "adsorption_energy_eV": {"r²SCAN+rVV10": -0.51, "rev-vdW-DF2": -0.49, "RPBE-D3": -0.48, "HSE06-D3": -0.49}, "agreement": "The 4 functionals agree on the sign. They span 0.03 eV, or 6% of r²SCAN+rVV10's value.", "log10_of_the_desorption_rate_per_s": {"about": "Only an estimate, which takes the binding energy for the barrier. Its prefactor of 1e16 per second is assumed, and could be off by two or three powers of ten. Each 0.1 eV of error in the energy is about another, and r²SCAN+rVV10 mostly binds too strongly, so the true rate is probably higher, and may lie outside the range. A reaction may come first.", "150 °C": {"r²SCAN+rVV10": 10, "range_over_the_functionals": [10, 10]}, "300 °C": {"r²SCAN+rVV10": 12, "range_over_the_functionals": [12, 12]}}, "in_r²SCAN+rVV10": {"geometry": {"about": "A bond here is a distance within 0.4 Å of the sum of two covalent radii, or 0.3 Å with H.", "binding": "No atom of it is within bonding distance of the surface, and it has no ordinary hydrogen bond.", "pair_that_comes_nearest_to_a_bond_ang": {"adsorbate S to surface O": 3.07}, "height_of_its_lowest_S_over_the_outermost_O_ang": 2.06, "its_most_changed_bonds_free_and_adsorbed_ang": {"S–C": [[1.762, 1.75]]}, "largest_move_in_the_slab_but_for_H_ang": {"O": 0.1}, "shortest_distance_to_its_periodic_images_ang": 6.44}, "parts_of_the_energy_eV": {"straining_the_slab": 0.02, "straining_the_adsorbate": 0.01, "between_its_periodic_images_without_the_slab": 0.0, "joining_the_two_in_those_shapes": -0.54}, "rVV10's_term_within_the_whole_eV": -0.31, "bader_charges_e": {"net_on_the_adsorbate's_atoms": 0.24}, "dipole_of_the_free_adsorbate_debye": 1.03, "shift_of_the_vacuum_level_on_adsorption_eV": -0.58, "structure": {"about": "In Å, from the slab's nearest atom, with z along the outward normal.", "cell_ang": [[11.036, 0.0, 0.0], [0.0, 11.71, 0.0], [0.0, 0.0, 27.0]], "adsorbate": ["S -2.27 -1.77 2.04", "C -0.91 -2.81 2.43", "C 0.41 -2.34 2.47", "C 1.44 -3.23 2.71", "C 1.17 -4.58 2.94", "C -0.15 -5.04 2.93", "C -1.19 -4.16 2.68", "H -1.57 -0.64 1.88", "H 0.62 -1.30 2.28", "H 2.46 -2.88 2.72", "H 1.98 -5.28 3.12", "H -0.36 -6.08 3.10", "H -2.21 -4.52 2.64"], "nearest_atoms_of_the_slab": ["O 0.00 0.00 0.00", "O -3.70 0.00 -0.01", "O 0.07 -4.01 -0.04", "O -3.69 -3.98 -0.01", "O 3.67 -3.94 -0.02", "O -0.01 -7.84 -0.02", "Mo 0.00 0.12 -1.67", "O 3.67 -0.05 -0.01", "O -1.84 -0.17 -2.20", "O -3.68 -2.04 -1.86"]}}, "orbital_levels_from_the_vacuum_eV": {"about": "A thin slab's edges differ from a thick crystal's, and may be those of either face. An empty level within 1.2 eV of the vacuum is left out.", "r²SCAN+rVV10": {"clean_slab_over_the_whole_zone": {"highest_filled": -8.9, "lowest_empty": -6.58}, "free_adsorbate": {"highest_filled": -5.56}, "clean_slab_on_the_mesh": {"highest_filled": -9.01, "lowest_empty": -6.4}, "with_the_adsorbate_on_the_mesh": {"highest_filled": -5.91, "lowest_empty": -5.84, "shares_of_those_on_the_adsorbate": [0.89, 0.06]}}, "HSE06": {"clean_slab_over_the_whole_zone": {"highest_filled": -9.62, "lowest_empty": -6.35}, "free_adsorbate": {"highest_filled": -6.02}, "clean_slab_on_the_mesh": {"highest_filled": -9.74, "lowest_empty": -6.15}, "with_the_adsorbate_on_the_mesh": {"highest_filled": -6.18, "lowest_empty": -5.96, "shares_of_those_on_the_adsorbate": [0.94, 0.02]}}}, "notes_on_the_results": {"doubts": ["With the adsorbate the slab has little or no gap in r²SCAN+rVV10, so the energy may depend more than usual on the cell, the mesh and the functional."]}, "runs_below": "They are those on the slab with its adsorbate, and any that ran out of memory. The references' had like inputs, and are left out with their warnings. The first steps were stopped after six on purpose, which the DFT code can call a failure.", "run_times": ["relaxations with a learned potential, and not DFT (85 atoms): 29 s on one shared H100.", "search for poses with the learned potential PET-MAD-S 1.6.0 and D3 (85 atoms): 1,506 s on 16 vCPUs (AMD EPYC).", "r²SCAN+rVV10 first steps from several poses in the DFT code, 3 runs (85 atoms): 727 to 2,923 s each on 8 vCPUs (AMD EPYC, Intel Xeon).", "r²SCAN+rVV10 relaxation, 4 runs (85 atoms): 503 to 1,847 s each on 8 vCPUs (AMD EPYC, Intel Xeon).", "r²SCAN+rVV10 single point, 2 runs (85 atoms): 938 to 977 s each on 8 vCPUs (AMD EPYC).", "rev-vdW-DF2 and RPBE single points (85 atoms): 102 s on 8 vCPUs (AMD EPYC).", "run in the DFT code that needed more memory: 821 s on 8 vCPUs (AMD EPYC).", "HSE06 single point (85 atoms): 1,101 s on 16 vCPUs (Intel Xeon).", "r²SCAN+rVV10 single point (85 atoms): 328 s on 16 vCPUs (Intel Xeon)."]}